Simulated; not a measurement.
{"title": "Cl₂ breaking its Cl–Cl bond, on bare Pd(111)", "sort": "an etchant's dissociation", "process": "chemical etching, by neutral molecules or atoms in a vacuum, with no ions, light or solvent", "equation": "the surface + Cl₂(g) → 2 Cl (each on 3 Pd)", "notation": "A star marks an atom that is bound to the rest of the solid, a dot a dangling bond, and (g) one molecule or atom in the gas.", "surface": "bare Pd(111).", "molecules": ["Cl₂, chlorine"], "series": [{"series": "A molecule breaks one of its bonds on a bare surface (the surface: bare Pd(111))", "what_changes": "the etchant", "here": "Cl₂"}, {"series": "A molecule breaks one of its bonds on a bare surface (the etchant: Cl₂)", "what_changes": "the surface and its site", "here": "bare Pd(111)"}], "method": {"slab": "The slab was cut from the bulk crystal, with 4 atomic layers. The lowest 2 are held at the bulk's places. For this record DFT relaxed all but the 32 held atoms of the slab's 64 (Pd₆₄), in a periodic cell of 11.00 by 11.00 Å at 120° (1.05 nm²) that is 22.5 Å high.", "dft": "Plane-wave PAW DFT, with a cutoff of 510 eV (around which the plane waves fade out), a 3×3 mesh of k-points shifted from Γ by 0.5 and 0.5 of a step, Gaussian smearing of 0.2 eV and a dipole correction. Each gas is one molecule in a box, at the same cutoff. Structures were converged on r²SCAN+rVV10's own forces, to 0.03 eV/Å unless a doubt says otherwise, by our optimiser, in which a learned potential only chooses the next point. Each energy is then a single point with a search for lower electronic states, magnetic ones included. That search keeps the metal's magnetic order.", "search": "Paths were searched with the potential PET-MAD (PET-MAD-S 1.6, learned from r²SCAN without spin), with D3(BJ) added. From 2 choices of reacting atoms it relaxed 80 poses with the bonds half made, tried to climb from 16 of them to saddles, and drove the bonds from 10 other starts, and found 10 paths, repeats included. The choices were of these sorts: with only Cl drawn to Pd; with Cl drawn to Pd and Cl to Pd. One of the lowest paths was then tried in DFT. A lower path, or another reaction altogether, may exist. Any barrier between the gas and the path's start wasn't searched for in DFT. Beside those counts, a second search from 40 new starts, with another learned potential, offered DFT no further path. The lowest product was sought from poses of the whole gas, and then by 394 relaxations in another learned potential, with the fragments set down at random sites or as in like cases' products. DFT relaxed 4 of the forms that those searches gave. The times that are listed leave out those searches' runs on the potentials.", "zero_point_terms": "They are harmonic, from the vibrations of 4 atoms at and around the reacting bonds, with all the others held."}, "known_errors": ["This sort of step hasn't been checked against measurements. Where 17 saddles from the same search were set against experiments, mostly for small molecules on silicon and metals, r²SCAN+rVV10's energy from the gas was off by 0.38 eV on average (70% of their mean size), and too low in 16. In a related check of 14 measured bonds of H, O, Cl and I atoms to metals, r²SCAN+rVV10 overbound by a mean 12% (28% in the four with a halogen), where RPBE erred by 5%.", "In a random 44 steps with a whole barrier, a harder search from another seed moved that by a mean 0.04 eV (3%), and lowered no highest saddle by over 0.05 eV, but in two it found only a barrier 0.3 or 0.5 eV (5 or 48%) higher. Of eight with a partial or stray path, it lowered one by 1.05 eV (75% of those barriers' mean). Of 11 with no barrier, it gave a saddle in one. ", "Energies are electronic ones, extrapolated to no smearing, with no zero-point, thermal or entropy terms and no spin–orbit coupling. They hold for this slab and coverage, and the slab's size wasn't varied for this case."], "doubts": ["Some of these results are doubtful; see the notes after them."], "reacting_bonds": {"mechanism_searched": "One Cl–Cl bond parts. The halves were drawn towards open atoms of the surface, but are free to end anywhere, or to part further.", "site_and_mechanism": "with Cl drawn to Pd and Cl to Pd", "bonds_to_break": ["Cl65–Cl66"], "pairs_that_the_search_drew_together": ["Pd49–Cl65", "Pd50–Cl66"]}, "outcome": "No barrier was found along this path. DFT followed it downhill to the reacted state. It starts 0.29 eV below the reactants apart, with the gas's nearest atom 3.6 Å from one of the surface's. The lowest product found is another form of 2 Cl (each on 3 Pd).", "values": [{"quantity": "barrier from the path's start to its end", "definition": "No saddle was found, in r²SCAN+rVV10. The other methods didn't test that.", "eV": {"r²SCAN+rVV10": 0.0}}, {"quantity": "reaction energy", "definition": "The energy of the path's end less that of the reactants apart. It's negative where the step releases energy. The product is the minimum in which this path ends, and may not be the lowest.", "eV": {"r²SCAN+rVV10": -4.08, "rev-vdW-DF2": -3.45, "RPBE": -2.4}, "zero_point_term_to_add_eV": {"r²SCAN+rVV10": 0.02}}, {"quantity": "reaction energy to the lowest product found", "definition": "The energy of the same bond's splitting, to the lowest product of a separate search over sites and conformers, which a learned potential proposed and DFT relaxed. No path to that product was calculated. This case's series take this value. In it Cl65 is bonded to Pd63, Pd52 and Pd64; Cl66 is bonded to Pd50, Pd54 and Pd49.", "eV": {"r²SCAN+rVV10": -4.18, "rev-vdW-DF2": -3.56, "RPBE": -2.48}}], "notes": ["In rev-vdW-DF2 the atoms' moments differ much from r²SCAN+rVV10's in the surface before the step and the path's end.", "In RPBE the atoms' moments differ much from r²SCAN+rVV10's in the surface before the step and the path's end."], "states": {"about": "All of these are r²SCAN+rVV10's, unless a key names another method. An atom's number is its place in the cell, and a bonded neighbour is any atom within about 1.3 times the sum of the covalent radii, which at a saddle can be a mere contact. Energies count from the surface before the step, with any arriving gas far away. Atoms' moments are Hirshfeld's. Where a molecule has no bound empty level, its LUMO is a state of its box. A d band's centre is taken from 10 eV below the Fermi level to 5 eV above. The dipole is the whole cell's, and is positive where its positive end is on top.", "in_order": [{"state": "the surface before the step", "is": "a minimum", "bonded_neighbours_Å": {"Pd49": "9 Pd at 2.75 to 2.76", "Pd50": "9 Pd at 2.75 to 2.76"}, "bader_charges_e": {"Pd49": -0.04, "Pd50": -0.04}, "moments_muB": {"cell": 25.02, "Pd49": 0.33, "Pd50": 0.33}, "work_function_eV": 5.27, "d_band_centres_from_the_fermi_level_eV": {"Pd49": -1.94, "Pd50": -1.94}, "cell's_moment_by_method_muB": {"r²SCAN+rVV10": 25.0, "rev-vdW-DF2": 0.0, "RPBE": 0.0}, "dipole_e_Å": 0.0}, {"state": "the arriving gas", "is": "a molecule of Cl₂", "lengths_Å": {"Cl65–Cl66": 1.99}, "bonded_neighbours_Å": {"Cl65": "Cl66 1.99", "Cl66": "Cl65 1.99"}, "bader_charges_e": {"Cl65": 0.0, "Cl66": 0.0}, "homo_lumo_gap_eV": {"r²SCAN+rVV10": 3.47}}, {"state": "the path's start", "is": "no minimum, but the point from which DFT's free relaxation began, as the potential's search placed it", "energy_eV": -0.29, "lengths_Å": {"Cl65–Cl66": 2.0, "Pd49–Cl65": 4.24, "Pd50–Cl66": 3.62}}, {"state": "the path's end", "is": "a minimum", "energy_eV": -4.08, "lengths_Å": {"Cl65–Cl66": 4.25, "Pd49–Cl65": 3.68, "Pd50–Cl66": 2.46}, "bonded_neighbours_Å": {"Pd49": "Cl66 2.49, 9 Pd at 2.74 to 2.83", "Pd50": "Cl66 2.46, 9 Pd at 2.71 to 2.81", "Cl65": "Pd63 2.43, Pd52 2.44, Pd64 2.46", "Cl66": "Pd61 2.45, Pd50 2.46, Pd49 2.49"}, "bader_charges_e": {"Pd49": 0.09, "Pd50": 0.09, "Cl65": -0.41, "Cl66": -0.41, "sum over the atoms from the gas": -0.82}, "moments_muB": {"cell": 25.71, "Pd49": 0.37, "Pd50": 0.37, "Cl65": 0.09, "Cl66": 0.11}, "work_function_eV": 5.48, "dipole_e_Å": -0.12, "other_bonds_since_the_reactants": "Pd49–Cl66, Pd52–Cl65, Pd61–Cl66, Pd63–Cl65 and Pd64–Cl65 formed"}]}, "structures": {"about": "Positions in Å of the reacting groups and the atoms that hold them, with the vacuum along +z. The minima and saddles are r²SCAN+rVV10's. The slab is periodic in its plane, so two bonded atoms may be printed a cell apart.", "the path's start": "Pd49 0.00 6.35 12.74; Pd50 -1.37 8.73 12.76; Pd52 1.38 3.97 12.73; Pd61 -2.75 6.35 12.74; Pd63 0.00 1.59 12.73; Pd64 -1.37 3.97 12.73; Cl65 -0.08 6.34 16.98; Cl66 -1.26 7.78 16.25", "the path's end": "Pd49 0.04 6.37 12.75; Pd50 -1.36 8.77 12.77; Pd52 1.45 4.00 12.75; Pd61 -2.79 6.35 12.77; Pd63 0.00 1.52 12.74; Pd64 -1.43 3.97 12.74; Cl65 0.02 3.16 14.54; Cl66 -1.41 7.16 14.62"}, "notes_on_the_results": {"doubts": ["r²SCAN+rVV10 makes this slab magnetic, which is probably an artefact of the functional, and an adsorbate that quenches its moments pays for that."]}, "run_times": ["search for the step's paths with the learned potential PET-MAD and D3(BJ) (66 atoms): 509 s on 16 vCPUs (AMD EPYC).", "starts for a second search with the learned potential PET-MAD and D3(BJ) (66 atoms): 318 s on 8 vCPUs (AMD EPYC).", "searches for saddles and their ends with a learned potential, and not DFT (66 atoms): 10 s on one shared H100.", "r²SCAN+rVV10 relaxation, with the learned potential PET-MAD choosing the steps, 5 runs (64 to 66 atoms): 717 to 1,003 s each on 16 vCPUs (AMD EPYC 9755, Intel Xeon, Intel Xeon 6975P-C).", "r²SCAN+rVV10 single point, with a search for lower electronic states, 7 runs (64 to 66 atoms): 519 to 817 s each on 16 vCPUs (AMD EPYC 9755, Intel Xeon, Intel Xeon 6975P-C).", "r²SCAN+rVV10 relaxation of a molecule in the DFT code, with the learned potential PET-MAD choosing the steps (2 atoms): 10 s on 8 vCPUs (AMD EPYC).", "r²SCAN+rVV10 single point of a molecule in the DFT code, with a search for lower electronic states (2 atoms): 13 s on 8 vCPUs (AMD EPYC).", "r²SCAN+rVV10 search for saddles and their ends in the DFT code, with the learned potential PET-MAD choosing the steps (66 atoms): 1,578 s on 16 vCPUs (Intel Xeon).", "rev-vdW-DF2 single point, with a search for lower electronic states, 3 runs (64 to 66 atoms): 276 to 465 s each on 16 vCPUs (AMD EPYC 9755, Intel Xeon).", "RPBE single point, with a search for lower electronic states, 3 runs (64 to 66 atoms): 285 to 499 s each on 16 vCPUs (AMD EPYC, AMD EPYC 9755, Intel Xeon).", "rev-vdW-DF2 single point of a molecule in the DFT code, with a search for lower electronic states (2 atoms): 9 s on 8 vCPUs (AMD EPYC).", "RPBE single point of a molecule in the DFT code, with a search for lower electronic states (2 atoms): 5 s on 8 vCPUs (AMD EPYC).", "r²SCAN+rVV10 force constants by finite differences in the DFT code, 2 runs (64 to 66 atoms): 1,515 to 2,435 s each on 16 vCPUs (Intel Xeon).", "r²SCAN+rVV10 force constants by finite differences in the DFT code (2 atoms): 23 s on 8 vCPUs (AMD EPYC)."]}